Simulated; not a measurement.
{"defect": "Al in place of Zr", "place": "5.9 Å from the electrode's outer plane at interface 1, in the monoclinic ZrO₂", "stack": "monoclinic ZrO₂(010) between TiN(001) electrodes with 5.5 more O per nm²", "series": ["Al in place of the oxide's cation, in a stack of monoclinic ZrO₂(010) between TiN(001) electrodes with 5.5 more O per nm², by its depth"], "model": "The clean cell has 300 atoms and an area of 108 Å², with sides of 10.7 and 10.8 Å. It repeats the electrode and the oxide with no vacuum, so it's a shorted capacitor with two interfaces, whose outer planes of metal are 22.0 Å apart. The electrode is 5 atomic planes of rock-salt TiN(001). It's strained by +3.3% and −2.3% in the plane, to fit the oxide, which has r²SCAN's lattice. The oxide has 6 O atoms beyond its formula for each interface. From interface 1 to 2, its planes of 8 cations have 14, 16, 16, 16, 16, 16, 16 and 14 O atoms before, between and after them. The learned potential PET-MAD annealed its faces from 2200 K, with springs that kept the electrode whole and the layers from mixing. r²SCAN took the lowest of 3 such stacks, tried 14 local disturbances on it (none of the last round lowered it by over 0.06 eV), and relaxed its atoms and period. It is one model, and a real interface has many structures.", "method": "Plane-wave PAW DFT, with waves that fade out about a cutoff of 510 eV and end at 561, a shifted 2×2×1 k-mesh and 0.2 eV of Gaussian smearing, extrapolated to none. The meta-GGA r²SCAN and the screened hybrid HSE06 each relaxed all the atoms, and the meta-GGA LAK is a single point on r²SCAN's structures. Each functional's last run had a search for lower electronic states, and a free spin unless a note says otherwise. A hybrid gives the oxide the widest gap of these, and is the least suited to the metal. The learned potential PET-MAD relaxed 14 starts at this site. r²SCAN relaxed 3 of the resulting forms, and then the lowest with its ions moved as for a higher and a lower charge. HSE06 began from r²SCAN's lowest, from any near rival of another charge, and with those moves if a level lay near the Fermi level. Before r²SCAN's lowest form was chosen, another learned potential relaxed 64 distortions of the best so far, which gave no new form to try. The lattice is the clean stack's. Every formation energy includes r²SCAN's step to a 4×4×1 mesh, which is −0.05 eV. The oxide's band edges are its bulk's in the same functional, lined up by the potential at its inner atoms. The cell is neutral, so any charge on the defect comes from the electrodes, whose Fermi level sets it. Every value is for this cell's 9.2 × 10¹³ defects per cm², with no correction to a lone defect. Inside the oxide that density favours smaller charges, lowers a positive defect's levels and raises a negative one's. No value has vibrations or temperature.", "known_errors": "Against 10 measured barriers for electrons, in stacks with stoichiometric interfaces, HSE06 was 1.34 eV off on average (42% of their size), mostly too low. That failed our check, as it did no better between like cases than predicting no change. Against 8 measured barriers for electrons, in stacks with oxidised interfaces, HSE06 was 0.80 eV off on average (25% of their size), mostly too low. That failed our check, as it did no better between like cases than predicting no change. A defect's shift of the barrier had the measured sign in 9 of 9 cases in HSE06, as a median over sites, though 7 of those medians were under 0.1 eV. No formation energy or size of a shift was checked. Where this model's barriers differ from a real gate's, a defect inside the oxide can take another charge there, and its energy differs by about its charge times that. In r²SCAN, doubling the cell's area (at one k-point) lowered the formation energies of charged defects inside the oxide by 0.07 to 0.21 eV in HfO₂ (four cases, averaging 3.5% of their mean size) and by 0.4 to 0.5 eV in SiO₂ (three, 23%). It moved two in amorphous Al₂O₃ by −0.1 and +0.7 eV, the second of which had rebuilt the small cell's glass, and two at an interface by up to 0.06 eV. A harder search, from other random starts, agreed within 0.02 eV in 22 of 23 sampled cases, and lowered one O vacancy in a glass by 1.4 eV (23%). Both used only PET-MAD. Further starts from another learned potential lowered 5 of 50 cases by over 0.1 eV, by a median of 0.4 eV (19%) and up to 4.8, and the method says whether this case had those. No search annealed, so a lower form can still be missed, above all in a glass.", "conventions": "A formation energy exchanges atoms with fcc Al and hcp Zr. A solid element has its r²SCAN structure and no spin, and a hybrid's energy for a metal is a doubtful zero. Edges and peaks count from the Fermi level, and the near atoms' places from the defect, with z rising through the oxide from interface 1 to 2. The barrier runs from the Fermi level to the oxide's conduction edge, and HSE06's is for its own relaxed stack. The bands' shift fades towards a far electrode because the two are shorted. A peak is one in the density of Kohn–Sham states on the oxide's atoms near the defect, between −5 and +2.8 eV, and isn't a charge transition level. An orbital of both spins that lay wholly on those atoms would count as two states. The defect's charge state counts from the clean site, and is inferred from the count of electrons, the spin and the electrode's gain of Bader electrons, where those agree. Other charge states are given if they were found within 0.7 eV in r²SCAN, or 0.35 in HSE06. The electrode's gain is a tenth to four fifths of the charge, since the oxide's polarisation offsets part of it, and its outer layer can take part.", "the_site_in_the_clean_stack_in_r²SCAN": [{"atom": "Zr159", "bonds_angstrom": ["O 2.03", "O 2.10", "O 2.11", "O 2.13", "O 2.20", "O 2.22", "O 2.33"], "bader_charge": 2.68}], "formation_energy_eV": {"HSE06": 2.35, "LAK": 2.18, "r²SCAN": 2.32}, "inferred_charge_state": {"HSE06": "−1", "LAK": "−1", "r²SCAN": "−1"}, "electron_barrier_of_the_clean_interface_eV": {"HSE06": 1.65, "LAK": 1.42, "r²SCAN": 1.39}, "agreement_of_the_functionals": {"formation_energy": "the same sign in all, with a spread of 0.17 eV, or 7% of its mean size"}, "relaxed_structure": {"HSE06": {"bonds_angstrom": {"Al301": {"O163": 1.89, "O175": 1.94, "O170": 1.99, "O151": 2.01, "O144": 2.02, "O147": 2.03}}, "largest_move_of_a_host_atom_angstrom": {"within 5 Å": 0.37, "beyond": 0.1}, "near_atoms_angstrom": {"Al301": [0.0, 0.0, 0.0], "O163": [1.43, 0.96, 0.78], "O175": [-1.13, 0.78, 1.36], "O170": [0.84, -1.44, 1.09], "O151": [0.15, 1.46, -1.38], "O144": [1.1, -0.89, -1.45], "O147": [-1.43, -0.94, -1.08], "O165": [-1.88, -1.8, 1.38], "Zr155": [1.62, 2.68, -0.34], "Zr180": [2.36, -0.14, 2.2], "Zr133": [-0.32, -2.21, -2.43], "Zr154": [2.34, -2.39, -0.38], "Zr132": [1.45, 0.64, -3.0], "O139": [-2.42, 1.71, -1.74], "O140": [2.74, 1.47, -1.58], "Zr181": [-0.29, -2.42, 2.63], "Zr179": [-2.88, -0.21, 2.18]}}, "r²SCAN": {"bonds_angstrom": {"Al301": {"O163": 1.89, "O175": 1.92, "O170": 1.99, "O151": 2.01, "O147": 2.02, "O144": 2.02}}, "largest_move_of_a_host_atom_angstrom": {"within 5 Å": 0.37, "beyond": 0.12}}}, "electrons": {"HSE06": {"oxide_edges_nearest_the_defect_in_the_clean_stack_eV": {"valence": -3.54, "conduction": 1.67}, "those_edges_as_the_layer_of_defects_shifts_them_eV": {"valence": -3.34, "conduction": 1.87}, "peaks_that_it_adds_in_that_gap": "none found", "bader_electrons_gained_by_the_electrode": -0.4, "bader_charges": {"Al301": 2.59, "O163": -1.43, "O175": -1.46, "O170": -1.48, "O151": -1.44, "O144": -1.43, "O147": -1.45}, "their_changes_from_the_clean_stack": {"O163": -0.09, "O175": -0.11, "O170": -0.09, "O151": -0.06, "O144": -0.05, "O147": -0.07}, "spin_on_the_near_atoms_muB": 0.0, "shift_of_the_oxide's_bands_eV_by_distance_from_that_interface": {"5 Å": 0.16, "9 Å": 0.21, "12 Å": 0.19, "15 Å": 0.11, "18 Å": 0.04}}, "LAK": {"oxide_edges_nearest_the_defect_in_the_clean_stack_eV": {"valence": -2.84, "conduction": 1.45}, "those_edges_as_the_layer_of_defects_shifts_them_eV": {"valence": -2.61, "conduction": 1.67}, "peaks_that_it_adds_in_that_gap": "none found", "bader_electrons_gained_by_the_electrode": -0.38, "bader_charges": {"Al301": 2.6, "O163": -1.42, "O175": -1.46, "O170": -1.47, "O151": -1.43, "O147": -1.45, "O144": -1.43}, "their_changes_from_the_clean_stack": {"O163": -0.09, "O175": -0.12, "O170": -0.09, "O151": -0.06, "O147": -0.07, "O144": -0.05}, "spin_on_the_near_atoms_muB": 0.0, "shift_of_the_oxide's_bands_eV_by_distance_from_that_interface": {"5 Å": 0.18, "9 Å": 0.23, "12 Å": 0.2, "15 Å": 0.13, "18 Å": 0.06}}, "r²SCAN": {"oxide_edges_nearest_the_defect_in_the_clean_stack_eV": {"valence": -2.73, "conduction": 1.42}, "those_edges_as_the_layer_of_defects_shifts_them_eV": {"valence": -2.51, "conduction": 1.65}, "peaks_that_it_adds_in_that_gap": "none found", "bader_electrons_gained_by_the_electrode": -0.37, "bader_charges": {"Al301": 2.6, "O163": -1.41, "O175": -1.44, "O170": -1.46, "O151": -1.42, "O147": -1.44, "O144": -1.41}, "their_changes_from_the_clean_stack": {"O163": -0.09, "O175": -0.12, "O170": -0.1, "O151": -0.07, "O147": -0.08, "O144": -0.06}, "spin_on_the_near_atoms_muB": 0.0, "shift_of_the_oxide's_bands_eV_by_distance_from_that_interface": {"5 Å": 0.18, "9 Å": 0.23, "12 Å": 0.2, "15 Å": 0.13, "18 Å": 0.06}}}, "run_times": ["search of the defect's forms with the learned potential PET-MAD (300 atoms): 145 s on 16 vCPUs (AMD EPYC).", "relaxation with r²SCAN (300 atoms): 106 s on 16 vCPUs (AMD EPYC).", "single point with r²SCAN, 3 runs (300 atoms): 220 to 1,506 s each on 32 vCPUs (AMD EPYC, AMD EPYC 9755).", "relaxation with r²SCAN, 5 runs (300 atoms): 736 to 1,254 s each on 32 vCPUs (AMD EPYC 9755).", "relaxations with a learned potential, and not DFT (300 atoms): 14 s on one shared H100.", "single point with r²SCAN (300 atoms): 21 s on one H100.", "single point with HSE06 (300 atoms): 459 s on one H200.", "relaxation with HSE06 (300 atoms): 44 s on one H200.", "single point with HSE06, 2 runs (300 atoms): 235 to 251 s each on one H100.", "relaxation with HSE06 (300 atoms): 57 s on one H100.", "single point with LAK (300 atoms): 577 s on 32 vCPUs (AMD EPYC).", "single point with LAK (300 atoms): 50 s on one H100."]}